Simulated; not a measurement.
{"formula": "CsDyGeBr6", "space_group": "P312", "property": "relaxed structure and formation energy", "method": {"name": "r²SCAN+rVV10", "program": "our DFT code"}, "notes": ["A learned potential took the relaxation's first steps, and DFT finished it. No distortion of lower symmetry was looked for, except any that an order of spins or orbitals brings, so the crystal may be unstable against one.", "The hull is built from a list of measured and predicted phases of these elements, in the same method. Most of those were relaxed by a learned potential and then loosely by DFT, which in a few left the potential's cell as it was.", "Our list of phases has no other structure of this formula, so none was compared.", "Dy is calculated as trivalent, with its 4f electrons held in the core, so their moment and levels are left out. Its PAW file is pslibrary's, regenerated with an added f projector that was set by agreement with VASP.", "Holding 4f in the core leaves false steps in formation energy from one lanthanide to the next. The energy above the hull mostly cancels these steps. A frozen 4f shell overstates the lanthanides' contraction. In our r²SCAN tests against measured cells, insulators' volumes were typically 2% too large with Pr or Nd and 1 to 2% too small with Dy to Tm, against 0.5% too large with Y, La or Lu.", "The gap in r²SCAN+rVV10 is usually too narrow, but the 4f levels that are left out, above all Pr's and Tb's, can really lie inside a wide gap, and make the real one narrower still."], "structure": {"cell": {"a": 7.213, "c": 7.915}, "sites": [["Cs", "1a", 0, 0, 0], ["Dy", "1d", "1/3", "2/3", 0.5], ["Ge", "1f", "2/3", "1/3", 0.5], ["Br", "6l", 0.0008, 0.3716, 0.2962]], "relaxed_in": "r²SCAN+rVV10", "before_relaxation": {"source": "a calculated one from the Alexandria database", "space_group": "P312", "cell": {"a": 7.367, "c": 8.118}, "sites": [["Cs", "1a", 0, 0, 0], ["Dy", "1d", "1/3", "2/3", 0.5], ["Ge", "1f", "2/3", "1/3", 0.5], ["Br", "6l", 0.0022, 0.3775, 0.2998]]}}, "values": {"formation_energy_eV_per_atom": -1.593, "energy_above_hull_meV_per_atom": 46, "band_gap_eV": 3.87, "gap_is_direct": false, "least_direct_gap_eV": 3.89, "density_g_per_cm3": 3.95, "volume_Å3_per_atom": 39.63, "magnetic_order_without_4f_moments": "none", "dimensions_of_bonding": 3, "is_polar": false, "nearest_neighbours_Å": {"Dy–Br": 2.79, "Ge–Br": 2.8, "Cs–Br": 3.56}, "neighbours": {"Cs": "6 Br at 3.56 Å [CsBr₆ octahedron, angles 81 to 99°]", "Dy": "6 Br at 2.79 Å [DyBr₆ octahedron, angles 84 to 97°]", "Ge": "6 Br at 2.80 Å [GeBr₆ octahedron, angles 83 to 97°]", "Br": "1 Dy at 2.79 Å, 1 Ge at 2.80 Å and 1 Cs at 3.56 Å"}, "lowest_mixture_of_other_formulas": [{"formula": "CsDy2Br7", "space_group": "Pnma", "share_of_atoms": 0.556, "formation_energy_eV_per_atom": -2.162, "structure_is_by_analogy": true}, {"formula": "CsGeBr3", "space_group": "R3m", "share_of_atoms": 0.278, "formation_energy_eV_per_atom": -1.239, "structure_is_from": "the Materials Project"}, {"formula": "GeBr2", "space_group": "P2_1/c", "share_of_atoms": 0.167, "formation_energy_eV_per_atom": -0.563, "structure_is_from": "the Materials Project"}], "energy_above_that_mixture_meV_per_atom": 46}, "notes_on_the_results": {"notes": ["Through its 6 Br, Dy shares edges with 3 Ge. Through its 6 Br, Ge shares edges with 3 Dy. That count leaves out Cs.", "The formation energy is relative to bcc Cs, hcp Dy (taken without spin, though weak 5d moments would lower that metal by about 20 meV per atom in r²SCAN with 4f frozen), diamond Ge and solid Br₂.", "No moments survive from a start with parallel spins.", "The band gap is indirect, from H to a point near k = (0.67, −0.33, 0.25). At their nearest, the two edges' k-points lie 0.20 Å⁻¹ apart. The least direct gap lies at a point near k = (0.67, −0.33, 0.28). Here k is in the reciprocal axes of the conventional cell."], "on_the_method": {"known_error": "On compounds with a large volume per atom in our tests, it missed measured formation enthalpies by 0.06 eV per atom and volumes by 1.7% on average. Its competing phases and elements may have used any of our builds. Put on one zero, their energies agreed within 0.13 meV per atom in nine of ten, but about one magnetic run in fifty ended in another state."}}, "run_times": {"relaxation_and_ground_state": ["The learned potential PET-OMat, first guess at the structure, which DFT may not use (9 atoms): 10 s on 4 vCPUs (AMD EPYC).", "Our DFT code, r²SCAN+rVV10 single point (9 atoms, 48 k-points, spin-polarised): 50 s on 4 vCPUs (Intel Xeon).", "Our DFT code, r²SCAN+rVV10 relaxation (9 atoms, 48 k-points, 7 steps): 36 s on 4 vCPUs (Intel Xeon).", "Our DFT code, r²SCAN+rVV10 relaxation (9 atoms, 5×5×5 k-mesh, 2 steps): 13 s on 16 vCPUs (Intel Xeon).", "Our DFT code, r²SCAN+rVV10 single point with band energies, 3 runs (9 atoms, 48 k-points): from 19 s (bands at 14 k-points) to 29 s (bands at 35 k-points) on 4 vCPUs (Intel Xeon), summing to 70 s.", "Together these used 15 vCPU-minutes."]}}